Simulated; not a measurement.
{"formula": "YFeSi2", "space_group": "P2_1/m", "property": "surface energy and work function", "of": {"face": "(1 0 -1)", "termination": "Si, with Si at 0.51 Å and Fe at 0.90 Å beneath it as cut"}, "method": {"name": "r²SCAN on a slab", "program": "dft", "known_error": "In our r²SCAN tests on four faces of Fe and Ni, work functions were 0.25 to 1.0 eV too low, and Fe's mean surface energy matched measurement; other magnets' are untested."}, "notes": ["The surface stress is rough: in our test on one face of a metal, it went from 0.8 to 1.9 N/m with the mesh and the thickness.", "The moments are sizes, for each element's outermost atoms, however deep those lie. Each is within a sphere whose radius is about 0.4 of its atom's shortest bond, so a change in that bond at the face changes the value by that alone.", "The slab is bare and stoichiometric. A learned potential (PET-OMat) chose its cut and starting positions, from which r²SCAN relaxed it. A reconstruction may have been missed, and no other thickness was tried."], "caution": "Some of these results are doubtful; see the notes after them.", "structure": {"cell": {"a": 4.259, "b": 3.958, "c": 7.946, "beta": 103.48}, "sites": [["Y", "2e", 0.1058, 0.25, 0.2076], ["Fe", "2e", 0.3848, 0.25, 0.6109], ["Si", "2e", 0.4558, 0.25, 0.9024], ["Si", "2e", 0.8274, 0.25, 0.505]], "relaxed_in": "r²SCAN", "starting_structure": "a calculated one, made by putting other elements into a structure from the Materials Project or the Crystallography Open Database and relaxing it with the learned potential PET-OMat", "slab": {"atoms": 96, "thickness_A": 12.2, "surface_cell": {"a": 7.92, "b": 16.66, "gamma": 103.7}}}, "values": {"surface_energy_J_per_m2": 1.94, "work_function_eV": 4.6, "tensile_surface_stress_averaged_over_directions_N_per_m": 0.7, "outer_atoms_move_out_from_slab_middle_A": {"Si": -0.27}, "moment_within_spheres_of_topmost_atoms_μB": {"Fe": 0.83}, "their_moment_within_spheres_in_the_crystal_μB": {"Fe": 0.82}}, "ground_state": {"method": "r²SCAN", "program": "dft", "energy_above_hull_meV_per_atom": 0, "magnetic_order": "antiferromagnetic"}, "notes_on_the_results": {"notes": ["The slab was started in the crystal's magnetic order, and no other was tried, but the spins of some Fe atoms near a face turned over.", "The final run, on a finer mesh than the relaxation's, leaves forces of up to 0.08 eV/Å, so the moves are rough.", "The cut breaks 25.0 Y–Si (2.88 to 3.13 Å), 12.5 Si–Si (2.47 to 2.49 Å) and 6.2 Fe–Si (2.32 to 2.33 Å) bonds per nm², for the two new faces together.", "Another cut of this face gives 1.71 J/m².", "The remaining notes are on the crystal's structure and ground state.", "Learned potentials relaxed some other structures of this formula and put them higher, and DFT didn't calculate them, so one may still be lower.", "DFT often gives a metal weak moments that the real one lacks, so this one's may not be real.", "In its magnetic order, a distortion shifts atoms by up to 0.01 Å, which is averaged out in the structure that is given."]}, "run_times": {"this_property": ["The learned potential PET-OMat, first guess at the structure, which DFT may not use (32 atoms): 8 s on 4 vCPUs (AMD EPYC).", "The learned potential PET-OMat, screening and relaxations of candidate slabs, 4 runs: from 41 s (at most 96 atoms, 1 face) to 3.8 min (at most 160 atoms, 8 faces) on 16 vCPUs, summing to 7.8 min.", "r²SCAN relaxation in a fixed cell, 4 runs (spin-polarised, cell with vacuum): from 89 s (64 atoms, 20 k-points, 5 steps) to 8.3 min (96 atoms, 15 k-points, 7 steps) on 16 vCPUs, summing to 18 min.", "r²SCAN single point, 7 runs (spin-polarised): from 2.8 min (32 atoms, 448 k-points) to 24 min (96 atoms, 28 k-points, cell with vacuum) on 16 vCPUs, summing to 67 min.", "Together these used 25 vCPU-hours.", "These runs were for 4 cuts of its faces together."]}}